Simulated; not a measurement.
{"formula": "LiUBr6", "space_group": "C2/c", "property": "band gap", "method": {"name": "HSE06, without phonons or spin–orbit coupling", "program": "dft", "known_error": "We have no test on such magnets, and in our tests on four magnetic dioxides of actinides HSE06 missed the measured gap by 0.3 eV on average."}, "notes": ["HSE06's band edges were sought on its k-mesh, at points where the ground state's bands lie at or near their edges, and where its own levels pointed to a narrower gap. So a place that symmetry doesn't fix is usually taken from those bands, and is only rough.", "Spin–orbit coupling, which is left out, splits a partly filled f shell, and may change this gap markedly.", "Coordinates of k are in the reciprocal axes of the conventional cell.", "The remaining notes are on the crystal's structure and ground state.", "A partly filled 5f shell has several states in r²SCAN, and a calculation can end in one that is up to 0.1 eV per atom above the lowest, with another gap and another ranking of the magnetic orders.", "The ground state's moments on uranium are the spins alone, without the orbital moments that spin–orbit coupling brings. The real moments on uranium, and their order, may be quite different, or they may vanish.", "r²SCAN puts the filled 5f levels of uranium too high and the empty ones too low, so the real gap may be much wider than r²SCAN's, as it was by 1.5 to 2 eV in our tests of three dioxides.", "r²SCAN+rVV10 can choose the wrong magnetic order, or give one to a crystal that really has none."], "structure": {"cell": {"a": 6.74, "b": 11.677, "c": 12.82, "beta": 100.13}, "sites": [["Li", "4e", 0, 0.0838, 0.25], ["U", "4e", 0, 0.417, 0.25], ["Br", "8f", 0.1162, 0.2529, 0.1263], ["Br", "8f", 0.1275, 0.4209, 0.6286], ["Br", "8f", 0.1329, 0.0796, 0.6269]], "relaxed_in": "r²SCAN+rVV10", "starting_structure": "a guess, made by putting other elements into another crystal's structure, and relaxing or resizing it with learned potentials"}, "values": {"band_gap_eV": 2.94, "gap_type": "indirect, but nearly direct", "valence_top_at": "near k = (0.67, 0, −0.5)", "conduction_bottom_at": "zone-boundary point k = (0.5, 0.5, 0)", "least_direct_gap_eV": 2.97, "least_direct_gap_at": "near k = (0.67, 0, −0.5)", "band_gap_with_spin_orbit_eV": null}, "ground_state": {"method": "r²SCAN+rVV10", "program": "dft", "energy_above_hull_meV_per_atom": 0, "band_gap_eV": 1.62, "band_gap_with_spin_orbit_eV": 1.36, "magnetic_order": "antiferromagnetic"}, "notes_on_the_results": {"notes": ["HSE06 with spin–orbit coupling isn't set up here for magnets. The change that the coupling makes in r²SCAN+rVV10 would leave a gap of 2.67 eV, but what it does to this partly filled shell there needn't hold in HSE06."]}, "run_times": {"this_property": ["HSE06 single point with band energies, 2 runs (16 atoms, 18 k-points, bands at 6 k-points, spin-polarised): 5.7 to 7.0 min each on 16 vCPUs.", "PBEsol+U single point, 2 runs (16 atoms, 9 k-points, spin-polarised): 12 to 20 s each on 4 vCPUs (AMD EPYC).", "PBEsol+U search for the lowest filling of the orbitals (16 atoms, 9 k-points, spin-polarised, light settings): 45 s on 4 vCPUs (AMD EPYC).", "Together these used 3.5 vCPU-hours."]}}